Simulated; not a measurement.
{"formula": "KNa6Au4", "space_group": "P-6m2", "property": "plasma frequency and Fermi velocity", "method": {"name": "r²SCAN", "program": "The DFT code and BoltzTraP2 26.3.1", "known_error": "In our tests on 28 metals, its plasma frequencies missed the measured ones by 13% in the median and were mostly too high, most of all in the magnets Fe and FeSn, at 1.7 and 2.6 times the measured."}, "notes": ["BoltzTraP2 interpolated the bands from 80 irreducible k-points. The sums over the Fermi surface are at 300 K, without spin–orbit coupling. The plasma frequency is Drude's, unscreened. All electrons are taken to have one mean free path λ, which isn't calculated. Correlations that make electrons heavier are left out."], "structure": {"cell": {"a": 8.371, "c": 4.789}, "sites": [["K", "1a", 0, 0, 0], ["Na", "3j", 0.5337, 0.4663, 0], ["Na", "3k", 0.197, 0.803, 0.5], ["Au", "1c", "1/3", "2/3", 0], ["Au", "3k", 0.781, 0.219, 0.5]], "relaxed_in": "r²SCAN", "starting_structure": "a calculated one from the Alexandria database"}, "values": {"plasma_frequency_eV": 3.21, "rms_fermi_velocity_1e5_m_per_s": 5.11, "resistivity_times_mean_free_path_1e-16_ohm_m2": 26.0, "lowest_plasma_frequency_eV": 3.08, "highest_plasma_frequency_eV": 3.27, "resistivity_times_mean_free_path_along_best_axis_1e-16_ohm_m2": 25.9, "resistivity_times_mean_free_path_along_worst_axis_1e-16_ohm_m2": 26.3}, "ground_state": {"method": "r²SCAN", "program": "dft", "energy_above_hull_meV_per_atom": 35, "magnetic_order": "none"}, "notes_on_the_results": {"notes": ["The plasma frequency is 3.27 eV in the ab plane and 3.08 along c, with a root mean square of 3.21. On their own k-mesh, these sums have 0.40 states per eV and atom at the Fermi level.", "The resistivity times λ is 25.9 × 10⁻¹⁶ Ω m² in the ab plane and 26.3 along c, with a harmonic mean of 26.0."]}, "run_times": {"this_property": ["r²SCAN single point with band energies (11 atoms, 200 k-points, bands at 42 k-points): 38 s on 4 vCPUs (Intel Xeon).", "r²SCAN single point with band energies, 2 runs (11 atoms, 200 k-points): 24 s (bands at 80 k-points) and 35 s (bands at 320 k-points) on 16 vCPUs (Intel Xeon).", "BoltzTraP2, band interpolation and Boltzmann transport, 2 runs (11 atoms, 4 bands): 3 s (42 irreducible k-points) and 3 s (80 irreducible k-points) on 4 vCPUs (AMD EPYC).", "Together these used 19 vCPU-minutes."]}}